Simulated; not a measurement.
{"material": "amorphous Fe₅₇Ni₂₇Ta₁₆", "nominal_atomic_percent": {"Fe": 57.0, "Ni": 27.0, "Ta": 16.0}, "how_its_cells_were_made": "The learned potential PET-OMat-S 1.0 cooled 4 melts of about 100 atoms (starting temperature 1700 to 1800 K) at 14 to 120 K/ps, with its pressure corrected to DFT's, to 45% of their starting temperature, and then to 300 K in a few ps. VASP, in r²SCAN at one k-point, with collinear spin from a ferromagnetic start, then relaxed each glass's atoms and volume at 0 K. So fast a quench leaves more disorder than a real glass has, and the composition may really crystallise or unmix.", "cell": "Number 1 of 4. One cell's values scatter about the glass's.", "atoms_in_the_cell": {"Fe": 57, "Ni": 27, "Ta": 16}, "structure": {"method": "A learned potential's quench, relaxed in r²SCAN by VASP.", "cubic_cell_side_angstrom": 10.778, "positions_angstrom": {"Fe": [[4.18, 7.72, 7.9], [10.52, 2.71, 4.9], [7.85, 10.51, 7.56], [9.01, 1.73, 3.23], [10.57, 0.87, 10.1], [0.42, 1.45, 7.16], [5.75, 9.97, 0.56], [4.71, 8.5, 3.91], [3.62, 6.03, 4.41], [5.79, 3.54, 0.7], [1.79, 8.43, 7.61], [5.92, 6.27, 3.27], [8.75, 1.55, 8.72], [0.23, 5.25, 8.32], [7.34, 4.2, 2.5], [4.17, 10.65, 5.49], [10.63, 9.08, 0.04], [7.28, 7.59, 10.6], [10.61, 7.07, 2.05], [7.25, 2.27, 6.74], [7.36, 0.09, 2.04], [4.36, 4.36, 2.53], [3.24, 1.73, 7.62], [9.15, 1.04, 6.02], [6.46, 6.94, 8.19], [7.74, 5.02, 0.13], [3.5, 5.16, 0.32], [2.32, 9.05, 9.9], [5.15, 1.92, 5.54], [0.27, 7.46, 9.15], [0.58, 9.38, 2.6], [1.96, 5.69, 2.4], [8.04, 7.15, 6.3], [7.16, 4.87, 6.84], [5.21, 3.41, 7.47], [0.7, 8.7, 5.18], [9.21, 10.0, 3.67], [8.16, 3.29, 4.8], [0.52, 2.9, 8.97], [9.55, 6.62, 10.72], [8.64, 5.81, 8.51], [7.1, 3.4, 9.07], [1.66, 10.72, 0.8], [3.68, 2.27, 3.73], [6.22, 8.29, 1.99], [3.98, 6.95, 2.07], [3.29, 8.33, 5.71], [3.55, 9.39, 1.63], [2.55, 6.55, 9.24], [5.78, 6.79, 5.57], [5.36, 5.2, 9.35], [1.66, 4.09, 4.27], [1.89, 7.51, 0.8], [4.57, 2.69, 9.68], [2.13, 1.75, 5.38], [4.45, 5.61, 7.01], [1.75, 0.23, 8.76]], "Ni": [[6.14, 9.24, 8.97], [0.23, 0.23, 4.87], [8.79, 8.75, 1.67], [9.48, 7.53, 4.12], [0.75, 6.37, 4.27], [3.82, 9.98, 7.79], [2.21, 3.43, 1.89], [2.3, 7.99, 3.39], [6.2, 2.2, 3.0], [10.32, 7.41, 6.88], [9.85, 0.24, 1.5], [2.62, 10.47, 3.67], [6.31, 1.3, 10.54], [1.04, 3.67, 6.66], [7.26, 8.41, 4.13], [8.14, 6.49, 2.12], [10.72, 2.78, 0.98], [8.59, 8.25, 8.62], [5.15, 10.69, 3.15], [5.84, 5.93, 0.99], [7.88, 5.73, 4.4], [1.94, 10.42, 6.37], [8.96, 9.27, 5.86], [3.98, 0.15, 10.0], [9.39, 3.38, 7.32], [9.42, 3.88, 9.8], [3.35, 3.77, 5.89]], "Ta": [[9.92, 5.19, 5.75], [5.68, 4.2, 4.79], [8.27, 2.35, 0.75], [2.8, 4.21, 8.51], [1.06, 1.54, 2.86], [6.04, 9.08, 6.41], [1.94, 6.15, 6.47], [0.86, 5.03, 0.05], [9.99, 4.42, 2.8], [4.57, 7.78, 10.44], [4.19, 1.39, 1.46], [2.23, 2.22, 10.51], [8.21, 10.24, 10.27], [7.09, 0.39, 4.77], [5.74, 0.86, 8.13], [10.33, 9.93, 7.92]]}}, "density": {"method": "The volume that VASP's r²SCAN gave after the learned potential's quench.", "known_error": "Against 31 measured amorphous metals it was 3% high on average, and its root-mean-square error in a change was 9%.", "g_per_cm3": 10.2}}